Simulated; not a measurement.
{"formula": "K2W2O7", "space_group": "P2_1/c", "property": "relaxed structure and formation energy", "method": {"name": "r²SCAN", "program": "our DFT code", "known_error": "On oxides and halides in our tests, it missed measured formation enthalpies by 0.07 eV per atom and volumes by 1% on average. Its competing phases and elements may have used any of our builds. Put on one zero, their energies agreed within 0.13 meV per atom in nine of ten, but about one magnetic run in fifty ended in another state."}, "notes": ["A learned potential took the relaxation's first steps, and DFT finished it. No distortion of lower symmetry was looked for, except any that an order of spins or orbitals brings, so the crystal may be unstable against one.", "The values with spin–orbit coupling rest on a further run, with no atom moved. All the others leave it out. In our tests on six compounds, our DFT code and VASP differed by 0.01 eV per atom on average in the coupling's effect on the formation energy.", "The hull is built from a list of measured and predicted phases of these elements, in the same method. Most of those were relaxed by a learned potential and then loosely by DFT, which in a few left the potential's cell as it was.", "In our tests the cohesive energies of 22 transition metals missed by 0.4 eV per atom on average, and a compound carries its elements' errors in proportion.", "A label such as O1 counts that element's sites, in the structure's order.", "The measured crystal that matches it was made under high pressure, and may be only metastable at normal pressure.", "The formation energy is relative to bcc K, bcc W and O₂ molecules.", "The gap in r²SCAN is typically 20 to 30% too narrow, by our tests."], "values": {"formation_energy_eV_per_atom": -2.396, "energy_above_hull_meV_per_atom": 0, "cohesive_energy_eV_per_atom": 5.81, "band_gap_eV": 2.87, "gap_is_direct": false, "least_direct_gap_eV": 3.47, "density_g_per_cm3": 5.78, "volume_Å3_per_atom": 14.57, "magnetic_order": "none", "formation_energy_with_spin_orbit_eV_per_atom": -2.385, "band_gap_with_spin_orbit_eV": 2.84, "least_direct_gap_with_spin_orbit_eV": 3.44, "dimensions_of_bonding": 3, "is_polar": false, "nearest_neighbours_Å": {"W–O": 1.76, "K–O": 2.68}, "neighbours": {"K": "10 O at 2.68 to 3.22 Å [1 more O at 3.66 Å]", "W": "6 O at 1.76 to 2.19 Å [WO₆ octahedron, uneven bonds, angles 75 to 102°]", "O1": "2 W at 1.94 Å (180° apart) and 4 K (2 at 3.15 and 2 at 3.22 Å)", "O2": "2 W at 1.85 and 2.19 Å (105° apart) and 2 K at 2.68 and 2.71 Å", "O3": "1 W at 1.76 Å and 4 K (2 at 2.89, 1 at 2.92 and 1 at 2.95 Å)", "O4": "2 W at 1.80 and 2.11 Å (171° apart) and 2 K at 3.09 and 3.13 Å"}, "shortest_distances_of_other_pairs_Å": {"W–W": 3.2, "K–W": 3.56, "K–K": 3.75}, "lowest_mixture_of_other_formulas": [{"formula": "K2W3O10", "space_group": "P2/c", "share_of_atoms": 0.682, "formation_energy_eV_per_atom": -2.377, "structure_is_from": "the Materials Project"}, {"formula": "K2WO4", "space_group": "C2/m", "share_of_atoms": 0.318, "formation_energy_eV_per_atom": -2.372, "structure_is_from": "the Materials Project"}], "energy_above_that_mixture_meV_per_atom": -20}, "measured": ["Measured at an unlisted temperature: a = 3.883 Å, b = 13.653 Å, c = 5.960 Å and β = 90.40° (Zeitschrift für Naturforschung B 45, 107, 1990; COD 7223691). That crystal was made under high pressure. The relaxed volume is 1.5% larger. In the measured cell, the relaxed fractional coordinates put every atom within 0.13 Å of its measured place.", "Measured: volume 14.36 Å³/atom (diffraction)."], "structure": {"cell": {"a": 3.899, "b": 13.696, "c": 6.003, "beta": 90.39}, "sites": [["K", "4e", 0.4879, 0.1677, 0.1707], ["W", "4e", 0.0492, 0.5667, 0.7834], ["O", "2a", 0, 0, 0], ["O", "4e", -0.0039, 0.0819, 0.4116], ["O", "4e", -0.0048, 0.1879, 0.8116], ["O", "4e", 0.4898, 0.056, 0.7243]], "relaxed_in": "r²SCAN", "before_relaxation": {"source": "a measured one from the Crystallography Open Database", "space_group": "P2_1/c", "cell": {"a": 3.883, "b": 13.653, "c": 5.96, "beta": 90.4}, "sites": [["K", "4e", 0.485, 0.1714, 0.175], ["W", "4e", 0.0546, 0.5659, 0.7823], ["O", "2a", 0, 0, 0], ["O", "4e", 0, 0.079, 0.406], ["O", "4e", 0.008, 0.185, 0.816], ["O", "4e", 0.49, 0.047, 0.729]]}}, "notes_on_the_results": {"notes": ["Through its 6 O, W shares an edge with 1 W, and corners with 3 W (W–O–W 171 to 180°). That count leaves out K.", "Another structure of this formula, one built by analogy with a form of K₂Mo₂O₇, in space group P-1, lies 14 meV per atom above the crystal.", "The relaxed crystal is itself among the listed phases, one from the Materials Project, and the Materials Project or the COD lists a sample in its space group.", "No moments survive from a start with parallel spins.", "The band gap is indirect, from the zone-boundary point k = (0.5, 0, −0.5) to the zone-boundary point k = (0, 0.5, 0.5). The least direct gap lies at a point near k = (0.02, 0.08, 0.47). Here k is in the reciprocal axes of the conventional cell."]}, "run_times": {"relaxation_and_ground_state": ["The learned potential PET-MAD, first guess at the structure, which DFT may not use (22 atoms): 13 s on 4 vCPUs (Intel Xeon).", "Our DFT code, r²SCAN single point, 2 runs (22 atoms): 14 s (20 k-points) and 31 s (30 k-points, spin-polarised) on 4 vCPUs (AMD EPYC).", "Our DFT code, r²SCAN single point (22 atoms, 112 k-points): 15 s on 16 vCPUs (AMD EPYC).", "Our DFT code, r²SCAN relaxation (22 atoms, 30 k-points, 6 steps): 13 s on 16 vCPUs (AMD EPYC).", "Our DFT code, r²SCAN single point with band energies, 3 runs (22 atoms, 30 k-points): from 7 s (bands at 25 k-points) to 13 s (bands at 79 k-points) on 16 vCPUs (AMD EPYC), summing to 31 s.", "Our DFT code, r²SCAN+SOC single point with band energies (22 atoms, 20 k-points, bands at 12 k-points): 16 s on 16 vCPUs (AMD EPYC).", "Together these used 24 vCPU-minutes."]}}